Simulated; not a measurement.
{"formula": "Y3Ag2Zn9", "space_group": "Immm", "property": "Bader charges", "method": {"name": "r²SCAN, with Bader's analysis of the density", "program": "our DFT code", "known_error": "In our tests on over 100 crystals, our DFT code's and VASP's mean charges of an element differed by 0.01 e in the median, and by about 0.3 e at most, in perchlorates, where our DFT code's match a calculation with all the electrons."}, "notes": ["Sites are numbered by element in the order of the structure's list, and are given only where an element's atoms differ by 0.05 e or more.", "A Bader charge is not an oxidation state: in a salt it's usually smaller, and in an alloy it also counts how the atoms share the space.", "Our own script averages the atoms' charges, and gives any maximum of the density on a bond between two like atoms of a non-metal or metalloid to those atoms.", "Electrons between the atoms, as in an electride, count as an atom's unless the density has a maximum there."], "values": {"mean_charges_e": {"Y": 1.65, "Ag": -0.61, "Zn": -0.41}, "charges_of_unlike_sites_e": {"Zn1": -0.07, "Zn2": -0.41, "Zn3": -0.5}, "mean_basin_volumes_Å3": {"Y": 16.2, "Ag": 20.9, "Zn": 17.8}}, "structure": {"cell": {"a": 4.381, "b": 8.708, "c": 13.153}, "sites": [["Y", "2a", 0, 0, 0], ["Y", "4i", 0, 0, 0.2939], ["Ag", "4h", 0, 0.1856, 0.5], ["Zn", "2d", 0.5, 0, 0.5], ["Zn", "8l", 0, 0.2817, 0.1376], ["Zn", "8l", 0, 0.3593, 0.3367]], "relaxed_in": "r²SCAN", "starting_structure": "a calculated one from the Alexandria database"}, "ground_state": {"method": "r²SCAN", "program": "our DFT code", "energy_above_hull_meV_per_atom": 6, "magnetic_order": "none"}, "run_times": {"this_property": ["Our DFT code, r²SCAN single point with Bader charges (14 atoms, 400 k-points): 21 s on 16 vCPUs (AMD EPYC)."]}}